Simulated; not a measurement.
{"formula": "Mg14CdZnO16", "space_group": "Pmmm", "property": "relaxed structure and formation energy", "method": {"name": "r²SCAN", "program": "dft", "known_error": "On oxides and halides in our tests, it missed measured formation enthalpies by 0.07 eV per atom and volumes by 1% on average. Its competing phases and elements may have used any of our builds. Put on one zero, their energies agreed within 0.13 meV per atom in nine of ten, but about one magnetic run in fifty ended in another state."}, "notes": ["A learned potential took the relaxation's first steps, and DFT finished it. No distortion of lower symmetry was looked for, except any that an order of spins or orbitals brings, so the crystal may be unstable against one.", "The hull is built from a list of measured and predicted phases of these elements, in the same method. Most of those were relaxed by a learned potential and then loosely by DFT, which in a few left the potential's cell as it was.", "A label such as Mg1 counts that element's sites, in the structure's order.", "The formation energy is relative to hcp Mg, hcp Cd, hcp Zn and O₂ molecules.", "The relaxed crystal is itself among the listed phases, one from the Materials Project.", "The gap in r²SCAN is typically 20 to 30% too narrow, by our tests."], "caution": "Some of these results are doubtful; see the notes after them.", "structure": {"cell": {"a": 4.261, "b": 8.492, "c": 8.517}, "sites": [["Mg", "1a", 0, 0, 0], ["Mg", "1e", 0, 0.5, 0], ["Mg", "2o", 0.5, 0.2507, 0], ["Mg", "2p", 0.5, 0.2558, 0.5], ["Mg", "2s", 0.5, 0, 0.2448], ["Mg", "2t", 0.5, 0.5, 0.2494], ["Mg", "4u", 0, 0.2529, 0.2471], ["Cd", "1c", 0, 0, 0.5], ["Zn", "1g", 0, 0.5, 0.5], ["O", "1b", 0.5, 0, 0], ["O", "1d", 0.5, 0, 0.5], ["O", "1f", 0.5, 0.5, 0], ["O", "1h", 0.5, 0.5, 0.5], ["O", "2m", 0, 0.2517, 0], ["O", "2n", 0, 0.264, 0.5], ["O", "2q", 0, 0, 0.2352], ["O", "2r", 0, 0.5, 0.2429], ["O", "4v", 0.5, 0.2497, 0.251]], "relaxed_in": "r²SCAN", "before_relaxation": {"source": "a calculated one from the Alexandria database", "space_group": "Pmmm", "cell": {"a": 4.315, "b": 8.6, "c": 8.625}, "sites": [["Mg", "1a", 0, 0, 0], ["Mg", "1e", 0, 0.5, 0], ["Mg", "2o", 0.5, 0.2508, 0], ["Mg", "2p", 0.5, 0.2559, 0.5], ["Mg", "2s", 0.5, 0, 0.2447], ["Mg", "2t", 0.5, 0.5, 0.2493], ["Mg", "4u", 0, 0.2529, 0.2471], ["Cd", "1c", 0, 0, 0.5], ["Zn", "1g", 0, 0.5, 0.5], ["O", "1b", 0.5, 0, 0], ["O", "1d", 0.5, 0, 0.5], ["O", "1f", 0.5, 0.5, 0], ["O", "1h", 0.5, 0.5, 0.5], ["O", "2m", 0, 0.2516, 0], ["O", "2n", 0, 0.2639, 0.5], ["O", "2q", 0, 0, 0.2348], ["O", "2r", 0, 0.5, 0.2423], ["O", "4v", 0.5, 0.2498, 0.251]]}}, "values": {"formation_energy_eV_per_atom": -2.745, "energy_above_hull_meV_per_atom": 37, "cohesive_energy_eV_per_atom": 4.99, "band_gap_eV": 3.12, "density_g_per_cm3": 4.17, "volume_Å3_per_atom": 9.63, "magnetic_order": "none", "dimensions_of_bonding": 3, "is_polar": false, "nearest_neighbours_Å": {"Mg–O": 2.0, "Zn–O": 2.0, "Cd–O": 2.13}, "neighbours": {"Mg1 and Mg2": "6 O at 2.00 to 2.14 Å [MgO₆ octahedron]", "Mg3, Mg4, Mg5, Mg6 and Mg7": "6 O at 2.07 to 2.17 Å [MgO₆ octahedron, angles 87 to 95°]", "Cd": "6 O (2 at 2.13, 2 at 2.24 and 2 at 2.26 Å) [CdO₆ octahedron]", "Zn": "6 O (2 at 2.00, 2 at 2.13 and 2 at 2.19 Å) [ZnO₆ octahedron]", "O1, O3, O5 and O9": "6 Mg at 2.09 to 2.14 Å", "O2": "2 Cd at 2.13 Å and 4 Mg at 2.17 Å", "O4": "4 Mg (2 at 2.07 and 2 at 2.13 Å) and 2 Zn at 2.13 Å", "O6": "1 Zn at 2.00 Å, 4 Mg (2 at 2.13 and 2 at 2.16 Å) and 1 Cd at 2.24 Å", "O7": "5 Mg (1 at 2.00, 2 at 2.13 and 2 at 2.15 Å) and 1 Cd at 2.26 Å", "O8": "5 Mg (1 at 2.07, 2 at 2.10 and 2 at 2.13 Å) and 1 Zn at 2.19 Å"}, "shortest_distances_of_other_pairs_Å": {"Mg–Mg": 2.97, "Mg–Zn": 2.97, "Mg–Cd": 3.04}, "lowest_mixture_of_other_formulas": [{"formula": "MgO", "space_group": "Fm-3m", "share_of_atoms": 0.875, "formation_energy_eV_per_atom": -2.973, "structure_is_from": "the Materials Project"}, {"formula": "CdO", "space_group": "Fm-3m", "share_of_atoms": 0.062, "formation_energy_eV_per_atom": -1.257, "structure_is_from": "the Materials Project"}, {"formula": "ZnO", "space_group": "P6_3mc", "share_of_atoms": 0.062, "formation_energy_eV_per_atom": -1.636, "structure_is_from": "the Materials Project"}], "energy_above_that_mixture_meV_per_atom": 37}, "notes_on_the_results": {"notes": ["Through its 6 O, each Mg shares edges with 8 to 12 Mg, 0 to 2 Cd and 0 to 2 Zn, and corners with 4 to 6 Mg (Mg–O–Mg 175 to 180°), 0 to 2 Cd and 0 to 2 Zn. Through its 6 O, Cd shares edges with 12 Mg, and corners with 2 Mg, 2 Cd (Cd–O–Cd 180°) and 2 Zn. Through its 6 O, Zn shares edges with 12 Mg, and corners with 2 Mg, 2 Cd and 2 Zn (Zn–O–Zn 180°).", "Another structure of this formula, one from the Materials Project in space group P4/mmm, lies 1 meV per atom below the crystal, which counts as a tie, and has nearly the same volume.", "No moments survive from a start with parallel spins.", "Whether the band gap is direct is left open, since the calculated cell is nearly 16 copies of a smaller one, whose bands it folds together."]}, "run_times": {"relaxation_and_ground_state": ["The learned potential PET-MAD, first guess at the structure, which DFT may not use (32 atoms): 13 s on 4 vCPUs (Intel Xeon).", "r²SCAN single point (32 atoms, 32 k-points, spin-polarised): 27 s on 4 vCPUs (AMD EPYC).", "r²SCAN single point (32 atoms, 108 k-points): 10 s on 16 vCPUs (AMD EPYC).", "r²SCAN relaxation (32 atoms, 32 k-points, 4 steps): 10 s on 16 vCPUs (AMD EPYC).", "r²SCAN single point with band energies, 2 runs (32 atoms, 32 k-points): 7 s (bands at 22 k-points) and 10 s (bands at 53 k-points) on 16 vCPUs (AMD EPYC).", "r²SCAN single point with band energies (32 atoms, 32 k-points, bands at 13 k-points): 21 s on 4 vCPUs (AMD EPYC).", "Together these used 14 vCPU-minutes."]}}